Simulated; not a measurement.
{"formula": "Ba2AgIn3Al4", "space_group": "P-4m2", "property": "orbital make-up of the electronic states", "method": {"name": "r²SCAN, with Löwdin's projections of the states", "program": "our DFT code", "known_error": "In our tests on 61 crystals, our DFT code and VASP agreed within 0.05 eV on a centre and 1 point on a share nine times in ten, but another choice of orbitals often changes a share by 10 to 60% of itself, and typically moves a centre by 0.1 eV, or by 0.3 for an early metal's d and 0.7 for a metal's p."}, "notes": ["Our DFT code projects the states on free atoms' orbitals, made orthogonal by Löwdin's method, and our own script averages over energy, so counts and shares are approximate.", "A shell's centre is the mean energy of the middle 80% of its filled states, over all its element's atoms, and its marks are the means around their 10% and 90% points. Its count includes its share of the bonds, so a formally empty shell has one too.", "Energies are from the Fermi level, and states are counted down to −12 eV, or −17 for Ba 5p, In 5s, In 5p and Al 3p. A shell may have gaps between its marks, so its centre is a mean and needn't be a level. Weight in a distant band can pull a mark far out, and the centre too.", "Densities of states are of both spins, and are converged to about 5%, except beside narrow peaks and in dips. Those at the Fermi level are averaged over about 0.1 eV, so beside a steep edge they take in its tail.", "The rest of the states lies in shells that aren't named, such as most elements' outer s, or in no orbital, as between the atoms. Most metals' empty p shells aren't projected on, so their neighbours' counts and shares take in part of that weight.", "The empty d shell of Ba is projected on for the shares, and not for the counts.", "The d shell of Ba is wide enough to take in part of the neighbours' states, so its weight at the Fermi level can be too high.", "These states are calculated without spin–orbit coupling, which would split Ba 5p and In 5p."], "values": {"filled_shells": {"Ba 5p": {"electrons_per_atom": 5.9, "centre_eV": -13.66, "lower_mark_eV": -13.8, "upper_mark_eV": -12.9}, "Ag 4d": {"electrons_per_atom": 9.8, "centre_eV": -4.99, "lower_mark_eV": -5.6, "upper_mark_eV": -4.2}, "In 5s": {"electrons_per_atom": 1.1, "centre_eV": -6.02, "lower_mark_eV": -8.2, "upper_mark_eV": -2.5}, "In 5p": {"electrons_per_atom": 2.5, "centre_eV": -2.73, "lower_mark_eV": -6.8, "upper_mark_eV": -0.6}, "Al 3p": {"electrons_per_atom": 2.3, "centre_eV": -2.7, "lower_mark_eV": -7.5, "upper_mark_eV": -0.5}}, "states_at_the_fermi_level_per_eV_per_atom": 0.33, "mean_states_per_eV_per_atom_in_ranges_from_the_fermi_level": {"−1.5 to 0 eV": 0.46, "−0.3 to 0 eV": 0.41, "0 to 0.3 eV": 0.28, "0 to 1.5 eV": 0.32}, "shares_at_the_fermi_level_percent": {"Al 3p": 40, "Ba 5d": 22, "In 5p": 21, "Ag 4d": 2, "In 5s": 1, "the rest": 13}, "states_at_the_fermi_level_per_eV_per_atom_of_its_element": {"Ba 5d": 0.37, "Ag 4d": 0.067, "In 5s": 0.015, "In 5p": 0.24, "Al 3p": 0.34}}, "structure": {"cell": {"a": 4.703, "c": 11.664}, "sites": [["Ba", "2g", 0, 0.5, 0.249], ["Ag", "1a", 0, 0, 0], ["In", "1b", 0.5, 0.5, 0], ["In", "2g", 0, 0.5, 0.6354], ["Al", "1c", 0.5, 0.5, 0.5], ["Al", "1d", 0, 0, 0.5], ["Al", "2g", 0, 0.5, 0.8751]], "relaxed_in": "r²SCAN", "starting_structure": "a calculated one from the Alexandria database"}, "ground_state": {"method": "r²SCAN", "program": "our DFT code", "energy_above_hull_meV_per_atom": 43, "magnetic_order": "none"}, "notes_on_the_results": {"notes": ["Within 1.5 eV of the Fermi level the density of states, per eV and atom and averaged over about 0.1 eV, is highest (0.61) at the lower end of that range. Within 1.5 eV of the Fermi level it is lowest (0.14) at +0.75 eV."]}, "run_times": {"this_property": ["Our DFT code, r²SCAN single point with density of states, 2 runs (10 atoms, 192 k-points, 1,176-point k-mesh for the density of states): 24 to 29 s each on 16 vCPUs (AMD EPYC).", "Of these, the runs added for the analysis of the shells (methods run: r²SCAN) used 6.4 vCPU-minutes.", "Of these, the runs added for the analysis of the Fermi level (methods run: r²SCAN) used 7.7 vCPU-minutes.", "A calculation may also rest on runs that weren't added for it."]}}